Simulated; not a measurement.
{"formula": "AgCN", "space_group": "R3m", "property": "Raman spectrum", "method": {"name": "harmonic modes at Γ, from force constants by displacements in r²SCAN+rVV10, and Born charges and Raman tensors by perturbation theory in r²SCAN, with Placzek's formula for a powder's areas at 532 nm and 300 K, off resonance", "program": "The DFT code, with our own scripts for the modes, their symmetries and their areas", "known_error": "In our tests on 40 insulators, half of 110 measured Raman lines were met within 1.4%, and nine in ten within 7%; the line of largest area was the one that is measured strongest in 8 of 10 crystals (whose spectra we took from memory), and no efficiency was set against a measured one."}, "notes": ["Strongest means of largest area. Widths aren't calculated, and a narrow line may stand taller.", "Only a few kinds of bond are examined in naming a mode's motion, so it may also stretch others.", "Stability away from Γ wasn't calculated.", "The remaining notes are on the crystal's structure and ground state.", "The gap in r²SCAN+rVV10 is typically 20 to 30% too narrow, by our tests."], "caution": "The crystal's structure or ground state is in some doubt; see the notes after the results.", "structure": {"cell": {"a": 5.757, "c": 5.248}, "sites": [["Ag", "3a", 0, 0, 0], ["C", "3a", 0, 0, 0.3851], ["N", "3a", 0, 0, 0.6063]], "relaxed_in": "r²SCAN+rVV10", "starting_structure": "a calculated one from the Materials Project"}, "values": {"lines_allowed_by_symmetry": 4, "strongest_line_cm-1": 2211, "strongest_line_percent_of_area": 75, "strongest_line_efficiency_1e-9_per_cm_per_sr": 850, "total_efficiency_1e-9_per_cm_per_sr": 1100, "lines": [{"frequency_cm-1": 119, "symmetry": "E", "area_percent_of_strongest": 4, "kinetic_energy_and_motion": "N 56%, C 25%, Ag 19%; shifts CN groups"}, {"frequency_cm-1": 286, "symmetry": "E", "area_percent_of_strongest": 28, "kinetic_energy_and_motion": "C 66%, N 34%; turns CN groups"}, {"frequency_cm-1": 508, "symmetry": "A1", "area_percent_of_strongest": 1, "kinetic_energy_and_motion": "N 44%, C 37%, Ag 19%; shifts CN groups"}, {"frequency_cm-1": 2211, "symmetry": "A1", "area_percent_of_strongest": 100, "kinetic_energy_and_motion": "C 54%, N 46%; stretches C–N"}], "optical_modes_by_where_symmetry_allows_them": {"Raman and infrared": "2A1 + 2E"}, "mean_electronic_permittivity": 3.61}, "ground_state": {"method": "r²SCAN+rVV10", "program": "dft", "energy_above_hull_meV_per_atom": 507, "magnetic_order": "none"}, "notes_on_the_results": {"notes": ["In the vibration at 2211 cm⁻¹, with the largest move of an atom taken as 0.1 Å, the first-order changes of length include +0.18 Å for C–N (1.16 Å long), −0.10 Å for Ag–C (2.02 Å long) and −0.08 Å for Ag–N (2.07 Å long).", "Polar modes are given at their transverse frequencies, with only the Raman area that is scattered within about 15 cm⁻¹ of those. Their longitudinal and oblique waves scatter at other frequencies, up to 2221 cm⁻¹, and are left out of the lines, the total and the shares.", "The remaining notes are on the crystal's structure and ground state.", "In a separate calculation of its elastic constants at 0 K, a strain lowered the structure's energy, so it came out mechanically unstable. These values are for it undistorted."]}, "run_times": {"this_property": ["r²SCAN+rVV10 finite-difference Γ-point phonons with their ground state (3 atoms, 6×6×6 k-mesh): 14 s on 4 vCPUs (AMD EPYC).", "r²SCAN DFPT permittivity and Born charges with their ground state (3 atoms, 6×6×6 k-mesh, further k-points of its own for the field's response): 5 s on 4 vCPUs (AMD EPYC).", "r²SCAN DFPT Raman tensors and χ⁽²⁾ with their ground state (3 atoms, 4×4×4 k-mesh, 7×7×7 k-mesh for the density and further k-points of its own for the field's response): 4 s on one H100 GPU.", "Together these used 76 vCPU-seconds and 4 s of an H100."]}}